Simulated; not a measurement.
{"material": "amorphous SiO₂/largely crystalline HfO₂ with an oxide layer of 75% Be and 25% In", "family": "dipole layers between amorphous silica and largely crystalline hafnia", "design": {"dopant": "In", "codopant": "Be", "share": 75}, "added_cations_1e14_per_cm2": {"Be": 5.44, "In": 1.81}, "method": "Learned potentials made this structure. NEP89 quenched the two films, and PET-MAD relaxed them, and then, with every mass set to 25 u, melted the middle of the stack at 5000 K, held it at 3200 K for 4.5 ps, cooled it to 1400 K in 9 ps and then to 100 K, and relaxed it. r²SCAN at 500 eV (PAW, Γ point, dipole correction) then relaxed it for up to 12 steps, towards 0.12 eV/Å. Atoms tagged 0 stayed where the potentials put them, and those tagged 2 moved as one body. The undoped stacks' and crystalline oxides' values were calculated beforehand in the DFT code, with the same PAW files. A threshold shift is the vacuum step of a blank, which is the same stack with a layer of HfO₂, less this stack's.", "check_against_measurements": "This method missed its check: for six elements, differences between mean shifts were 0.32 V off, where 0.25 was allowed and predicting no change gives 0.44. That supports a large change's direction, and not its size. The other quantities are unchecked. No measured shift was compared for Be. No measured shift was compared for In.", "limits": "There is no silicon channel, gate metal or fixed charge, and the layer was put at the interface by hand. The potentials have no explicit long-range electrostatics. PET-MAD's energies favour large dipoles more than r²SCAN's do, so it probably exaggerates differences between layers. The slab's free faces can set its gap. The melt's height is fixed by an assumed volume for each oxide, which the added thickness mostly repeats.", "note": "This is one small glass. Its step scatters from glass to glass by 0.6 to 1.2 V, depending on the layer, so only the mean of many is a prediction. A state's shares are as the DFT code divides it among the atoms, and another division would give other shares.", "zero_of_the_shifts": "The blank only adds HfO₂ to HfO₂, which should shift nothing, yet its vacuum step lies 0.26 ± 0.05 V from that of the stack with no layer, for an unknown cause. So the zero of these shifts is unsure by about that much, and those from the blank were mostly more negative than the measured ones.", "threshold_shift_of_all_cells_V": {"mean": 0.143, "standard_error": 0.076, "cells": 128, "mean_from_the_stack_with_no_layer": 0.407}, "r2SCAN": {"vacuum_step_hafnia_less_silica_eV": -0.729, "slab_gap_eV": 3.535, "highest_filled_state_shares": {"O": 0.96, "Si": 0.0, "Hf": 0.04, "Be": 0.0, "In": 0.0}, "lowest_empty_state_shares": {"O": 0.53, "Si": 0.01, "Hf": 0.11, "Be": 0.01, "In": 0.34}, "threshold_shift_V": -1.126, "largest_force_left_eV_per_angstrom": 0.103, "dopants": {"Be": {"effective_coordination_number": 3.12, "oxygen_bond_angstrom": 1.574, "share_of_its_oxygens_on_Si": 0.41, "share_of_its_oxygens_on_Hf": 0.59}, "In": {"effective_coordination_number": 5.05, "oxygen_bond_angstrom": 2.181, "share_of_its_oxygens_on_Si": 0.1, "share_of_its_oxygens_on_Hf": 0.9}}, "Si_O_Si_bridges": 43, "oxygens_on_one_Si": 10, "O_O_bonds": 0}, "structure_from_the_learned_potentials": {"cell_angstrom": [10.5, 10.5, 28.0], "elements": "O O O O O O O O O O Si O O Si O Si O Si Si Si O O Si O Si Si O O O O O O O O O Si Si Si Si O O O O Si Si Si Si O O O O O O Si O Si Si Si O Si Si O O O Si O O O O O O O Hf O O Hf O O O Hf Hf O Hf O Hf Hf Hf Hf O Hf O O Hf O O O Hf Hf Hf O O O O O O O O O O O O Hf Hf O Hf Hf O O O Hf O O Hf O O O O O Hf O O O O O O Hf O O Hf O O O O Hf O O O O Be O Be Be O Be In O O Be In O Be", "tags": "00000010100110011001011100111000000101111111001101010010101110101011111111121122221111221121212211222221111222121122121111112121212212212211222211111111111111111", "positions_angstrom": [[5.554, 1.892, 6.2], [6.562, 4.452, 5.692], [10.26, 9.547, 7.638], [0.335, 1.472, 8.757], [4.855, 10.169, 7.565], [3.696, 0.195, 5.224], [1.087, 9.107, 14.839], [0.95, 10.071, 5.311], [0.121, 8.505, 12.123], [6.982, 8.707, 7.666], [5.445, 3.518, 6.495], [4.606, 2.191, 16.184], [3.818, 9.714, 10.743], [2.313, 3.588, 6.128], [0.058, 5.784, 7.903], [4.259, 6.399, 9.441], [3.621, 4.583, 16.28], [0.138, 5.9, 6.289], [1.889, 1.726, 8.36], [4.486, 3.595, 15.36], [4.656, 7.613, 8.47], [2.821, 5.822, 8.811], [0.685, 4.76, 11.73], [7.72, 4.184, 10.197], [2.177, 0.62, 5.684], [10.296, 10.442, 8.966], [8.839, 4.15, 15.395], [1.902, 0.232, 12.123], [5.633, 3.579, 11.729], [8.821, 9.131, 5.607], [3.919, 3.954, 6.037], [5.776, 3.847, 8.085], [0.394, 7.495, 5.939], [2.238, 0.575, 7.293], [6.264, 9.827, 5.424], [7.279, 8.439, 11.016], [7.304, 8.705, 6.052], [3.11, 0.604, 11.033], [1.193, 5.792, 9.126], [0.897, 4.547, 10.102], [8.801, 0.146, 9.591], [5.686, 5.636, 9.628], [3.845, 6.951, 10.92], [4.802, 2.617, 12.747], [7.601, 5.665, 6.135], [6.919, 4.729, 8.889], [8.487, 0.579, 11.116], [6.824, 7.704, 12.347], [7.612, 5.646, 7.757], [3.938, 3.466, 13.847], [9.173, 5.46, 5.688], [9.957, 0.699, 11.889], [2.057, 3.175, 7.676], [10.387, 9.056, 6.095], [0.748, 9.763, 10.052], [5.102, 0.3, 6.081], [7.555, 3.465, 14.753], [5.566, 8.991, 8.431], [7.775, 3.646, 13.127], [0.588, 9.975, 11.644], [7.236, 3.42, 11.596], [7.103, 7.134, 5.598], [5.812, 1.712, 13.61], [1.957, 2.213, 5.262], [10.082, 7.307, 11.076], [1.336, 4.87, 5.778], [6.22, 9.039, 9.95], [8.664, 7.777, 10.412], [3.883, 1.702, 11.869], [0.756, 7.138, 9.956], [2.738, 1.435, 9.689], [7.65, 1.898, 11.236], [8.024, 8.657, 15.896], [6.792, 9.464, 14.471], [9.568, 7.783, 17.045], [1.291, 7.268, 21.243], [2.741, 7.901, 16.865], [8.057, 2.469, 19.056], [8.291, 5.902, 22.719], [10.041, 4.603, 22.348], [4.794, 2.019, 21.246], [4.794, 5.899, 22.715], [0.546, 0.418, 15.669], [0.959, 10.054, 18.231], [5.761, 0.528, 15.212], [6.701, 4.193, 19.055], [6.539, 9.852, 22.345], [6.544, 4.606, 22.346], [8.43, 10.108, 18.698], [9.99, 8.712, 18.752], [6.54, 8.379, 20.953], [10.129, 1.807, 17.414], [1.29, 2.017, 21.248], [1.534, 2.247, 19.077], [1.29, 8.708, 22.768], [8.289, 0.65, 22.723], [5.776, 6.277, 16.198], [3.094, 8.514, 14.777], [10.039, 9.853, 22.346], [3.042, 3.129, 20.962], [10.042, 3.129, 20.96], [8.288, 8.709, 22.765], [4.795, 3.459, 22.773], [4.745, 8.079, 19.183], [1.237, 7.665, 19.182], [0.44, 6.51, 15.135], [9.158, 10.338, 16.134], [4.788, 0.65, 22.718], [10.041, 8.379, 20.956], [3.041, 8.38, 20.956], [3.893, 0.021, 18.233], [8.291, 7.267, 21.241], [3.517, 1.872, 17.972], [4.304, 6.937, 15.065], [4.79, 7.268, 21.242], [3.042, 4.603, 22.348], [0.232, 1.532, 14.225], [1.292, 5.898, 22.716], [7.812, 9.815, 11.855], [6.571, 8.993, 18.792], [8.121, 7.705, 19.226], [1.992, 1.34, 16.722], [9.404, 5.733, 16.419], [6.521, 0.018, 17.101], [8.292, 3.46, 22.773], [5.051, 2.756, 19.017], [10.038, 5.85, 20.761], [7.663, 6.536, 15.61], [8.291, 2.017, 21.248], [6.364, 8.026, 17.069], [1.291, 3.457, 22.776], [3.034, 0.601, 20.762], [9.006, 8.305, 14.177], [3.041, 5.852, 20.762], [10.037, 0.601, 20.763], [2.883, 8.822, 18.63], [4.791, 8.707, 22.769], [6.538, 0.601, 20.762], [8.204, 1.193, 17.43], [5.683, 5.33, 17.908], [1.288, 0.649, 22.72], [6.543, 5.851, 20.758], [6.544, 3.13, 20.959], [3.04, 9.854, 22.346], [2.014, 5.409, 12.359], [7.416, 2.05, 15.6], [4.019, 10.162, 14.951], [3.022, 8.004, 12.833], [0.065, 2.045, 12.856], [9.982, 5.916, 11.878], [7.616, 8.681, 13.324], [2.909, 6.566, 12.161], [0.187, 3.369, 12.271], [0.011, 7.933, 14.513], [10.203, 3.586, 18.671], [8.487, 4.83, 18.172], [0.592, 4.98, 17.404], [3.741, 8.419, 11.493], [2.085, 5.944, 16.352], [6.062, 4.247, 15.198], [0.962, 1.164, 18.066]]}, "structure_after_r2SCAN": {"cell_angstrom": [10.5, 10.5, 28.0], "elements": "O O O O O O O O O O Si O O Si O Si O Si Si Si O O Si O Si Si O O O O O O O O O Si Si Si Si O O O O Si Si Si Si O O O O O O Si O Si Si Si O Si Si O O O Si O O O O O O O Hf O O Hf O O O Hf Hf O Hf O Hf Hf Hf Hf O Hf O O Hf O O O Hf Hf Hf O O O O O O O O O O O O Hf Hf O Hf Hf O O O Hf O O Hf O O O O O Hf O O O O O O Hf O O Hf O O O O Hf O O O O Be O Be Be O Be In O O Be In O Be", "tags": "00000010100110011001011100111000000101111111001101010010101110101011111111121122221111221121212211222221111222121122121111112121212212212211222211111111111111111", "positions_angstrom": [[5.554, 1.892, 6.2], [6.562, 4.452, 5.692], [10.26, 9.547, 7.638], [0.335, 1.472, 8.757], [4.855, 10.169, 7.565], [3.696, 0.195, 5.224], [1.073, 9.338, 14.78], [0.95, 10.071, 5.311], [0.149, 8.499, 12.14], [6.982, 8.707, 7.666], [5.445, 3.518, 6.495], [4.652, 2.296, 16.121], [3.899, 9.805, 10.86], [2.313, 3.588, 6.128], [0.058, 5.784, 7.903], [4.26, 6.414, 9.456], [3.45, 4.44, 16.39], [0.138, 5.9, 6.289], [1.889, 1.726, 8.36], [4.475, 3.728, 15.362], [4.656, 7.613, 8.47], [2.821, 5.846, 8.827], [0.702, 4.772, 11.712], [7.733, 4.204, 10.189], [2.177, 0.62, 5.684], [10.296, 10.442, 8.966], [8.81, 4.372, 15.376], [1.895, 0.239, 12.135], [5.622, 3.605, 11.658], [8.821, 9.131, 5.607], [3.919, 3.954, 6.037], [5.776, 3.847, 8.085], [0.394, 7.495, 5.939], [2.238, 0.575, 7.293], [6.264, 9.827, 5.424], [7.272, 8.472, 11.034], [7.304, 8.705, 6.052], [3.11, 0.668, 11.076], [1.192, 5.808, 9.124], [0.902, 4.557, 10.085], [8.805, 0.177, 9.594], [5.686, 5.641, 9.628], [3.857, 7.003, 10.927], [4.758, 2.732, 12.726], [7.601, 5.665, 6.135], [6.919, 4.729, 8.889], [8.502, 0.619, 11.118], [6.811, 7.786, 12.388], [7.612, 5.646, 7.757], [3.976, 3.652, 13.829], [9.173, 5.46, 5.688], [9.967, 0.707, 11.894], [2.057, 3.175, 7.676], [10.387, 9.056, 6.095], [0.737, 9.76, 10.06], [5.102, 0.3, 6.081], [7.536, 3.655, 14.756], [5.566, 8.991, 8.431], [7.716, 3.776, 13.123], [0.589, 9.978, 11.653], [7.23, 3.468, 11.597], [7.103, 7.134, 5.598], [5.747, 1.778, 13.547], [1.957, 2.213, 5.262], [10.083, 7.312, 11.087], [1.336, 4.87, 5.778], [6.223, 9.044, 9.946], [8.662, 7.804, 10.448], [3.728, 1.877, 11.901], [0.739, 7.149, 9.951], [2.743, 1.417, 9.682], [7.692, 1.948, 11.287], [8.026, 8.864, 15.88], [6.789, 9.622, 14.442], [9.546, 7.997, 17.033], [1.228, 7.647, 21.218], [2.676, 8.198, 16.878], [7.971, 2.783, 19.02], [8.228, 6.281, 22.694], [9.978, 4.982, 22.322], [4.731, 2.398, 21.221], [4.731, 6.278, 22.69], [0.52, 0.608, 15.709], [0.873, 10.388, 18.125], [5.73, 0.667, 15.19], [6.652, 4.499, 19.028], [6.476, 10.23, 22.32], [6.481, 4.985, 22.321], [8.367, 10.418, 18.754], [9.935, 9.016, 18.71], [6.477, 8.758, 20.928], [10.057, 2.105, 17.398], [1.227, 2.396, 21.222], [1.47, 2.594, 19.034], [1.227, 9.087, 22.743], [8.226, 1.029, 22.697], [5.795, 6.508, 16.168], [3.007, 8.634, 14.798], [9.976, 10.232, 22.321], [2.979, 3.508, 20.936], [9.978, 3.508, 20.934], [8.225, 9.088, 22.74], [4.732, 3.838, 22.747], [4.689, 8.42, 19.149], [1.181, 8.044, 19.171], [0.503, 6.751, 15.096], [9.138, 10.537, 16.199], [4.725, 1.029, 22.692], [9.978, 8.758, 20.931], [2.978, 8.759, 20.93], [3.784, 0.403, 18.197], [8.228, 7.646, 21.215], [3.448, 2.272, 17.881], [4.064, 6.881, 15.21], [4.727, 7.646, 21.216], [2.979, 4.982, 22.323], [0.098, 1.653, 14.245], [1.229, 6.277, 22.691], [7.802, 9.866, 11.844], [6.525, 9.274, 18.744], [8.063, 8.002, 19.184], [1.928, 1.681, 16.666], [9.442, 5.98, 16.341], [6.506, 0.217, 17.082], [8.229, 3.839, 22.747], [4.997, 3.099, 18.981], [9.976, 6.229, 20.735], [7.67, 6.759, 15.554], [8.228, 2.395, 21.222], [6.328, 8.246, 17.022], [1.228, 3.836, 22.75], [2.971, 0.98, 20.736], [9.015, 8.513, 14.156], [2.978, 6.231, 20.736], [9.974, 0.98, 20.737], [2.837, 9.18, 18.606], [4.728, 9.086, 22.744], [6.475, 0.98, 20.736], [8.162, 1.444, 17.436], [5.608, 5.588, 17.84], [1.225, 1.028, 22.695], [6.48, 6.23, 20.733], [6.481, 3.509, 20.933], [2.977, 10.233, 22.321], [2.027, 5.443, 12.324], [7.393, 2.228, 15.563], [4.02, 10.217, 14.962], [3.059, 8.031, 12.87], [0.033, 2.073, 12.847], [9.983, 5.912, 11.866], [7.617, 8.825, 13.32], [2.925, 6.607, 12.172], [0.208, 3.374, 12.233], [0.021, 8.14, 14.443], [10.154, 3.889, 18.626], [8.447, 5.125, 18.107], [0.596, 5.274, 17.389], [3.778, 8.468, 11.541], [2.182, 6.121, 16.355], [6.033, 4.43, 15.226], [0.914, 1.508, 18.014]]}, "run_times": ["melt and quench of 2 cells with the learned potential PET-MAD, 64 runs (161 atoms): 4,097 to 6,039 s each on 4 vCPUs (AMD EPYC).", "r²SCAN relaxation, 128 runs (161 atoms): 120 to 942 s each on 16 vCPUs (AMD EPYC, Intel Xeon).", "HSE06 single point, 4 runs (161 atoms): 430 to 622 s each on 16 vCPUs (AMD EPYC)."]}